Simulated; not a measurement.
{"formula": "BaCoSb2", "space_group": "Cmcm", "property": "altermagnetism and spin splitting", "method": {"name": "r²SCAN+rVV10", "program": "dft", "known_error": "Its classing of a given order agreed with a second analysis for all 137 antiferromagnets in our tests, so it is as sure as the calculated order and structure."}, "notes": ["In the calculated order, spins are opposed in half of the Co–Co pairs at 4.05 Å and in all at 4.80 Å. The real crystal's pattern can be another.", "The values leave out spin–orbit coupling.", "The remaining notes are on the crystal's structure and ground state.", "r²SCAN puts the magnetic metals Cr, Fe and Co too low in energy beside many of their compounds, so one that has been made can seem unstable, most of all where that element is among its competing phases.", "r²SCAN+rVV10 can give a metal moments that are too large, or that the real one lacks, and can choose the wrong order."], "caution": "The crystal's structure or ground state is in some doubt; see the notes after the results.", "values": {"is_altermagnet": false, "largest_spin_moment_within_a_sphere_μB": 1.21}, "structure": {"cell": {"a": 4.806, "b": 18.06, "c": 4.795}, "sites": [["Ba", "4c", 0, 0.1057, 0.25], ["Co", "4c", 0, 0.3113, 0.25], ["Sb", "4c", 0, 0.4494, 0.25], ["Sb", "4c", 0, 0.7498, 0.25]], "relaxed_in": "r²SCAN+rVV10", "starting_structure": "a calculated one from the Open Quantum Materials Database"}, "ground_state": {"method": "r²SCAN+rVV10", "program": "dft", "energy_above_hull_meV_per_atom": 110, "magnetic_order": "antiferromagnetic"}, "notes_on_the_results": {"notes": ["It isn't an altermagnet, since a translation takes one spin's atoms to the other's, which makes the two spins' bands the same at every k-point. None of the orders that were searched is one.", "The remaining notes are on the crystal's structure and ground state.", "In its magnetic order, a distortion strains the crystal by up to 0.5% and shifts atoms by up to 0.02 Å, which is averaged out in the structure that is given."]}}